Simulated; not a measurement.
{"subject": "A step of wet etching: the Si–N bond of SiF₃–NHCH₃, attacked in water by OH⁻, with 3 further water molecules", "context": "The cluster is a free molecule that stands for one site of SiCN, with no lattice to hold it. The etchant is met in TMAH, KOH and ammonia baths. Clusters and etchants are crossed systematically, so this needn't be a workable etch, and one step's rate isn't a film's etch rate.", "cluster_smiles": "C[NH:2][Si:1](F)(F)F", "etchant_smiles": "[OH-:3]", "numbered_atoms": "1 is the centre, 2 leaves it, and 3 or an atom like it attacks. Protons on N, O, S and halogens are free to move, so the names are of the starting forms.", "total_charge": -1, "method": {"search": "A learned potential (OrbMol-v2), with a correction for the solvent that we fitted to DFT, searched at random for the complexes, intermediates and saddles, with protons passing directly or by way of the other molecules. It kept only paths on which the named etchant breaks the named bond, though a water may bind the centre too, and which leave the cluster's other bonds whole. So an attack by another of the molecules, on another bond or on a capping group may be faster. Most of that search ran on a quicker network that we taught to copy the potential, which then refined the lowest. All structures are closed shells, so no path by way of radicals, or of the solid's own electrons and holes, was searched.", "structures_and_vibrations": "B3LYP-D4 in PySCF, in a C-PCM continuum of water with SMD's radii (but at least 2 Å for metals), then converged the lowest candidates, followed each saddle downhill to both its ends by relaxations in short steps, and gave the vibrations, by differences of its forces. Its basis is def2-SVP on H to F, and def2-TZVP on heavier atoms without the main groups' f functions, with diffuse functions on N, chalcogens and halogens. Every structure, vibration and energy here is from DFT or beyond. ", "energies": "Final energies are single points by PySCF, in the def2-TZVPD basis with density fitting, in SMD's continuum of water at 25 °C, with SMD18's radii for Br and I and at least 2 Å for each metal. Elements past Kr have def2's scalar-relativistic core potentials, and there is no other relativity, no spin–orbit coupling and no counterpoise correction. The second continuum is C-PCM, with 1.2 times the van der Waals radii (1.32 Å for H, and at least 2.4 Å for metals) and no surface tensions. The values in a vacuum are on the same structures. There most ions with two or more negative charges don't bind their last electrons, which only the basis holds in. CCSD(T) is a composite estimate of its basis limit in a vacuum, with ωB97M-V's solvation energy added: Hartree–Fock in quadruple zeta, MP2's correlation extrapolated from triple and quadruple zeta (both by PySCF), and Psi4's DLPNO-CCSD(T) less its local MP2 in triple zeta, with its normal cut-offs, but for a tight one on pairs and looser ones on triples. The bases are jun-cc-pV(n+d)Z for H, B to F and Al to Cl, cc-pwCVnZ for the d block, and aug-cc-pwCVnZ less its highest diffuse shell for the heavier p block, with core potentials from Cu on. The d block's outer cores and the heavier p block's d shells are correlated, and other cores are frozen. On 14 small reactions of ours, the local approximation was 0.014 eV (0.6% of their mean size) from canonical CCSD(T) on average, and at most 0.04 eV (3%), and bound every complex a little too weakly.", "charges_and_bond_orders": "Charges, Wiberg's bond orders (both in intrinsic atomic orbitals) and frontier levels are ωB97M-V's in SMD. Atoms are numbered by their lines in that point's own structure, and angles are in degrees.", "free_energies": "A free energy adds to each method's energy the zero-point and thermal terms of a rigid rotor and harmonic oscillator, with Grimme's free-rotor entropy for soft modes, at 1 mol/L. Each state is the lowest arrangement that was found for it, with no symmetry number or entropy of conformers, so values are for one bond. Changes of conformer and of hydrogen bonds, the moves of protons away from an intermediate's centre or within the reactants' and products' complexes, and a metal's uptake of water are all taken to be fast.", "barriers_and_rates": "The barrier is the largest rise in free energy along the path, from the separate reactants, their complex, or any intermediate that is reached before that rise's top. B3LYP-D4, with estimated thermal terms, judges which minima off the path are so reached. But where such a minimum seemed deep enough to raise the barrier, and its way in lay within about 30 kJ/mol of that top, ωB97M-V at 25 °C settles it for all methods. Every method's barrier is along the path that is lowest by ωB97M-V, which needn't be its own lowest. Rates are Eyring's, with no tunnelling or recrossing. The continuum is that of pure water at 25 °C at every temperature, which is a rough stand-in for a hot or concentrated bath, and its own entropy is counted in the energy. Bringing molecules together costs a gas's entropy here, so a barrier from the separate reactants probably grows too fast with temperature, by roughly 15 kJ/mol in 100 K, and these rates give no reliable activation energy."}, "known_errors": "These calculations missed their check against measurements, in every method. On 31 measured rates of molecules in water, ωB97M-V's barriers are 13 kJ/mol (17%) off on average, which is over a hundredfold in rate. It orders 49 of 53 clearly different pairs of molecules' rates rightly, but its differences are about as far off as the measured ones are large. Against 19 etch rates of Si, Ge and their compounds, each taken as one site's barrier, it's 27 kJ/mol (30%) off, and orders only 16 of 21 clear pairs rightly, so it doesn't predict selectivities. Its 22 activation energies are 30 kJ/mol (51%) too low on average. No molecule tested an oxidation, fluoride's attack on Si, or any bond of Si or Ge but Si–O, and nothing tested HfO₂, ZrO₂, a low-k film or any III–V compound but AlN. For Si–N bonds, ωB97M-V's barriers are 38 kJ/mol (40%) too low on average against six etch rates of silicon nitride, and they wrongly make it faster than silica in dilute HF. Water's own path also runs in such a bath, so a barrier above water's doesn't mean that this etchant slows the step. In our own tests, three new searches in place of the one, with an earlier and less thorough way of following them up, moved 102 barriers by 4 kJ/mol (6%) on average, 13 of them by over 10, and by at most 26. Converging and vibrating the structures again in a triple-zeta basis on every atom moved 21 smaller cases' barriers by 1.2 kJ/mol (1.4%) on average, and by at most 4. The forces leave out the grid's response. Adding it, on a finer grid, moved 34 structures' free energies by 0.3 kJ/mol on average (0.4% of a typical barrier), and by at most 3.", "separate_reactants": {"about": "The zero of every level is the cluster alone at 1 mol/L, and the etchant together with its waters at 1 mol/L, each in the continuum.", "cluster": {"centre": "Si3", "centre's_charge": 2.08, "centre's_neighbours": [{"atoms": "Si3–N2", "group": "NH(C), which leaves", "length_ang": 1.656, "bond_order": 0.89, "charge": -0.91, "hydrogen_bonds_accepted": 0}, {"atoms": "Si3–F4", "group": "F", "length_ang": 1.6, "bond_order": 0.64, "charge": -0.58, "hydrogen_bonds_accepted": 0, "angle_from_the_leaving_atom": 117}, {"atoms": "Si3–F5", "group": "F", "length_ang": 1.595, "bond_order": 0.65, "charge": -0.58, "hydrogen_bonds_accepted": 0, "angle_from_the_leaving_atom": 113}, {"atoms": "Si3–F6", "group": "F", "length_ang": 1.592, "bond_order": 0.65, "charge": -0.57, "hydrogen_bonds_accepted": 0, "angle_from_the_leaving_atom": 111}], "highest_filled_eV": -9.917, "lowest_empty_eV": 0.813}, "etchant_with_its_waters": {"molecules": "OH⁻ + 3 H₂O", "highest_filled_eV": -9.85}}, "mechanism": "associative: the centre takes a new group, and the bond breaks afterwards", "lowest_path_found": [{"point": "the reactants' complex", "molecules": "SiCH₄NF₃ + OH⁻ + 3 H₂O", "free_energy_at_25_C_kJ_per_mol": {"ωB97M-V": 37.0, "PBE0-D3(BJ)": 35.1, "r²SCAN-D4": 31.8, "LC-ωPBE-D3(BJ)": 41.1, "CCSD(T)": 39.1, "ωB97M-V in C-PCM": 34.7}, "energy_without_thermal_terms_by_ωB97M-V_kJ_per_mol": -22.1, "centre": "Si3", "centre's_charge": 2.06, "centre's_neighbours": [{"atoms": "Si3–N2", "group": "NH(C), which leaves", "length_ang": 1.659, "bond_order": 0.88, "charge": -0.92, "hydrogen_bonds_accepted": 1}, {"atoms": "Si3–F4", "group": "F", "length_ang": 1.598, "bond_order": 0.65, "charge": -0.58, "hydrogen_bonds_accepted": 0, "angle_from_the_leaving_atom": 112}, {"atoms": "Si3–F5", "group": "F", "length_ang": 1.593, "bond_order": 0.65, "charge": -0.57, "hydrogen_bonds_accepted": 0, "angle_from_the_leaving_atom": 111}, {"atoms": "Si3–F6", "group": "F", "length_ang": 1.601, "bond_order": 0.64, "charge": -0.58, "hydrogen_bonds_accepted": 0, "angle_from_the_leaving_atom": 118}]}, {"point": "saddle 1", "what": "Between the two ends of its descents, Si3–O10 forms.", "unstable_mode_per_cm": "66i", "that_mode_mostly_changes": ["Si3–O10"], "free_energy_at_25_C_kJ_per_mol": {"ωB97M-V": 37.5, "PBE0-D3(BJ)": 41.4, "r²SCAN-D4": 33.4, "LC-ωPBE-D3(BJ)": 45.7, "CCSD(T)": 41.8, "ωB97M-V in C-PCM": 34.2}, "energy_without_thermal_terms_by_ωB97M-V_kJ_per_mol": -24.7, "centre": "Si3", "centre's_charge": 2.04, "centre's_neighbours": [{"atoms": "Si3–N2", "group": "NH(C), which leaves", "length_ang": 1.654, "bond_order": 0.9, "charge": -0.91, "hydrogen_bonds_accepted": 0}, {"atoms": "Si3–F4", "group": "F", "length_ang": 1.608, "bond_order": 0.63, "charge": -0.59, "hydrogen_bonds_accepted": 0, "angle_from_the_leaving_atom": 108}, {"atoms": "Si3–F5", "group": "F", "length_ang": 1.597, "bond_order": 0.64, "charge": -0.57, "hydrogen_bonds_accepted": 0, "angle_from_the_leaving_atom": 115}, {"atoms": "Si3–F6", "group": "F", "length_ang": 1.604, "bond_order": 0.63, "charge": -0.58, "hydrogen_bonds_accepted": 0, "angle_from_the_leaving_atom": 120}, {"atoms": "Si3–O10", "group": "OH₂", "length_ang": 2.988, "bond_order": 0.06, "charge": -0.83, "hydrogen_bonds_accepted": 0, "angle_from_the_leaving_atom": 82}]}, {"point": "intermediate 1", "what": "an adduct", "molecules": "SiCH₆NOF₃ + OH⁻ + 2 H₂O", "free_energy_at_25_C_kJ_per_mol": {"ωB97M-V": 15.7, "PBE0-D3(BJ)": 13.5, "r²SCAN-D4": 4.4, "LC-ωPBE-D3(BJ)": 16.0, "CCSD(T)": 22.8, "ωB97M-V in C-PCM": 12.0}, "energy_without_thermal_terms_by_ωB97M-V_kJ_per_mol": -53.7, "centre": "Si3", "centre's_charge": 1.96, "centre's_neighbours": [{"atoms": "Si3–N2", "group": "NH(C), which leaves", "length_ang": 1.698, "bond_order": 0.83, "charge": -0.88, "hydrogen_bonds_accepted": 0}, {"atoms": "Si3–F4", "group": "F", "length_ang": 1.681, "bond_order": 0.53, "charge": -0.64, "hydrogen_bonds_accepted": 0, "angle_from_the_leaving_atom": 95}, {"atoms": "Si3–F5", "group": "F", "length_ang": 1.643, "bond_order": 0.58, "charge": -0.61, "hydrogen_bonds_accepted": 0, "angle_from_the_leaving_atom": 123}, {"atoms": "Si3–F6", "group": "F", "length_ang": 1.643, "bond_order": 0.58, "charge": -0.61, "hydrogen_bonds_accepted": 0, "angle_from_the_leaving_atom": 124}, {"atoms": "Si3–O10", "group": "OH₂", "length_ang": 1.858, "bond_order": 0.43, "charge": -0.74, "hydrogen_bonds_accepted": 0, "angle_from_the_leaving_atom": 91}]}, {"point": "saddle 2", "what": "Between the two ends of its descents, H16 moves from O10 to O8 and H20 moves from O7 to O10.", "unstable_mode_per_cm": "454i", "that_mode_mostly_changes": ["O8–H16", "O10–H16"], "free_energy_at_25_C_kJ_per_mol": {"ωB97M-V": 12.2, "PBE0-D3(BJ)": 9.3, "r²SCAN-D4": -0.9, "LC-ωPBE-D3(BJ)": 12.0, "CCSD(T)": 20.6, "ωB97M-V in C-PCM": 7.0}, "energy_without_thermal_terms_by_ωB97M-V_kJ_per_mol": -52.3, "note": "By ωB97M-V, with the thermal terms, it lies under a neighbouring minimum, and so is no barrier from that side.", "centre": "Si3", "centre's_charge": 1.96, "centre's_neighbours": [{"atoms": "Si3–N2", "group": "NH(C), which leaves", "length_ang": 1.699, "bond_order": 0.83, "charge": -0.88, "hydrogen_bonds_accepted": 0}, {"atoms": "Si3–F4", "group": "F", "length_ang": 1.685, "bond_order": 0.53, "charge": -0.64, "hydrogen_bonds_accepted": 0, "angle_from_the_leaving_atom": 94}, {"atoms": "Si3–F5", "group": "F", "length_ang": 1.646, "bond_order": 0.58, "charge": -0.61, "hydrogen_bonds_accepted": 0, "angle_from_the_leaving_atom": 123}, {"atoms": "Si3–F6", "group": "F", "length_ang": 1.644, "bond_order": 0.58, "charge": -0.61, "hydrogen_bonds_accepted": 0, "angle_from_the_leaving_atom": 126}, {"atoms": "Si3–O7", "group": "OH₂", "length_ang": 1.842, "bond_order": 0.45, "charge": -0.75, "hydrogen_bonds_accepted": 0, "angle_from_the_leaving_atom": 89}], "other_changing_bonds": [{"atoms": "O7–H20", "length_ang": 1.054, "bond_order": 0.6}, {"atoms": "O8–H16", "length_ang": 1.322, "bond_order": 0.35}, {"atoms": "O10–H16", "length_ang": 1.129, "bond_order": 0.52}, {"atoms": "O10–H20", "length_ang": 1.46, "bond_order": 0.24}]}, {"point": "intermediate 2", "what": "an adduct", "molecules": "SiCH₅NOF₃⁻ + 3 H₂O", "free_energy_at_25_C_kJ_per_mol": {"ωB97M-V": -68.0, "PBE0-D3(BJ)": -59.8, "r²SCAN-D4": -65.9, "LC-ωPBE-D3(BJ)": -63.1, "CCSD(T)": -63.9, "ωB97M-V in C-PCM": -70.6}, "energy_without_thermal_terms_by_ωB97M-V_kJ_per_mol": -150.0, "centre": "Si3", "centre's_charge": 1.95, "centre's_neighbours": [{"atoms": "Si3–N2", "group": "NH(C), which leaves", "length_ang": 1.733, "bond_order": 0.74, "charge": -0.86, "hydrogen_bonds_accepted": 1}, {"atoms": "Si3–F4", "group": "F", "length_ang": 1.694, "bond_order": 0.5, "charge": -0.65, "hydrogen_bonds_accepted": 0, "angle_from_the_leaving_atom": 93}, {"atoms": "Si3–F5", "group": "F", "length_ang": 1.746, "bond_order": 0.46, "charge": -0.64, "hydrogen_bonds_accepted": 1, "angle_from_the_leaving_atom": 89}, {"atoms": "Si3–F6", "group": "F", "length_ang": 1.649, "bond_order": 0.58, "charge": -0.61, "hydrogen_bonds_accepted": 0, "angle_from_the_leaving_atom": 121}, {"atoms": "Si3–O8", "group": "OH", "length_ang": 1.687, "bond_order": 0.67, "charge": -0.89, "hydrogen_bonds_accepted": 1, "angle_from_the_leaving_atom": 124}]}, {"point": "saddle 3", "what": "Between the two ends of its descents, H15 moves from O7 to N2, H17 moves from O8 to O10 and H21 moves from O10 to O7.", "unstable_mode_per_cm": "893i", "that_mode_mostly_changes": ["O7–H21", "O10–H21"], "free_energy_at_25_C_kJ_per_mol": {"ωB97M-V": -27.5, "PBE0-D3(BJ)": -28.0, "r²SCAN-D4": -39.7, "LC-ωPBE-D3(BJ)": -28.8, "CCSD(T)": -19.9, "ωB97M-V in C-PCM": -27.8}, "energy_without_thermal_terms_by_ωB97M-V_kJ_per_mol": -91.9, "centre": "Si3", "centre's_charge": 1.99, "centre's_neighbours": [{"atoms": "Si3–N2", "group": "NH₂(C), which leaves", "length_ang": 1.853, "bond_order": 0.52, "charge": -0.67, "hydrogen_bonds_accepted": 0}, {"atoms": "Si3–F4", "group": "F", "length_ang": 1.642, "bond_order": 0.61, "charge": -0.59, "hydrogen_bonds_accepted": 0, "angle_from_the_leaving_atom": 122}, {"atoms": "Si3–F5", "group": "F", "length_ang": 1.696, "bond_order": 0.51, "charge": -0.65, "hydrogen_bonds_accepted": 0, "angle_from_the_leaving_atom": 89}, {"atoms": "Si3–F6", "group": "F", "length_ang": 1.697, "bond_order": 0.51, "charge": -0.65, "hydrogen_bonds_accepted": 0, "angle_from_the_leaving_atom": 87}, {"atoms": "Si3–O8", "group": "OH", "length_ang": 1.641, "bond_order": 0.76, "charge": -0.93, "hydrogen_bonds_accepted": 1, "angle_from_the_leaving_atom": 114}], "other_changing_bonds": [{"atoms": "N2–H15", "length_ang": 1.077, "bond_order": 0.7}, {"atoms": "O7–H21", "length_ang": 1.24, "bond_order": 0.41}, {"atoms": "O8–H17", "length_ang": 1.024, "bond_order": 0.66}, {"atoms": "O10–H17", "length_ang": 1.566, "bond_order": 0.18}, {"atoms": "O10–H21", "length_ang": 1.194, "bond_order": 0.46}], "other_imaginary_modes_counted_as_real_per_cm": ["8i"]}, {"point": "intermediate 3", "what": "an adduct", "molecules": "SiCH₅NOF₃⁻ + 3 H₂O", "free_energy_at_25_C_kJ_per_mol": {"ωB97M-V": -74.7, "PBE0-D3(BJ)": -68.8, "r²SCAN-D4": -76.8, "LC-ωPBE-D3(BJ)": -73.5, "CCSD(T)": -72.9, "ωB97M-V in C-PCM": -73.1}, "energy_without_thermal_terms_by_ωB97M-V_kJ_per_mol": -145.6, "centre": "Si3", "centre's_charge": 1.96, "centre's_neighbours": [{"atoms": "Si3–N2", "group": "NH₂(C), which leaves", "length_ang": 2.014, "bond_order": 0.39, "charge": -0.62, "hydrogen_bonds_accepted": 0}, {"atoms": "Si3–F4", "group": "F", "length_ang": 1.694, "bond_order": 0.53, "charge": -0.64, "hydrogen_bonds_accepted": 0, "angle_from_the_leaving_atom": 170}, {"atoms": "Si3–F5", "group": "F", "length_ang": 1.647, "bond_order": 0.57, "charge": -0.61, "hydrogen_bonds_accepted": 0, "angle_from_the_leaving_atom": 85}, {"atoms": "Si3–F6", "group": "F", "length_ang": 1.647, "bond_order": 0.57, "charge": -0.61, "hydrogen_bonds_accepted": 0, "angle_from_the_leaving_atom": 85}, {"atoms": "Si3–O7", "group": "O", "length_ang": 1.594, "bond_order": 0.9, "charge": -1.06, "hydrogen_bonds_accepted": 3, "angle_from_the_leaving_atom": 91}]}, {"point": "saddle 4", "what": "Between the two ends of its descents, Si3–N2 breaks.", "unstable_mode_per_cm": "46i", "that_mode_mostly_changes": ["N2–Si3"], "free_energy_at_25_C_kJ_per_mol": {"ωB97M-V": -58.7, "PBE0-D3(BJ)": -51.1, "r²SCAN-D4": -59.2, "LC-ωPBE-D3(BJ)": -48.3, "CCSD(T)": -58.3, "ωB97M-V in C-PCM": -60.4}, "energy_without_thermal_terms_by_ωB97M-V_kJ_per_mol": -128.9, "centre": "Si3", "centre's_charge": 2.03, "centre's_neighbours": [{"atoms": "Si3–N2", "group": "NH₂(C), which leaves", "length_ang": 3.167, "bond_order": 0.05, "charge": -0.69, "hydrogen_bonds_accepted": 0}, {"atoms": "Si3–F4", "group": "F", "length_ang": 1.608, "bond_order": 0.61, "charge": -0.59, "hydrogen_bonds_accepted": 0, "angle_from_the_leaving_atom": 72}, {"atoms": "Si3–F5", "group": "F", "length_ang": 1.623, "bond_order": 0.6, "charge": -0.6, "hydrogen_bonds_accepted": 0, "angle_from_the_leaving_atom": 169}, {"atoms": "Si3–F6", "group": "F", "length_ang": 1.609, "bond_order": 0.61, "charge": -0.59, "hydrogen_bonds_accepted": 0, "angle_from_the_leaving_atom": 74}, {"atoms": "Si3–O7", "group": "O", "length_ang": 1.554, "bond_order": 1.05, "charge": -1.09, "hydrogen_bonds_accepted": 2, "angle_from_the_leaving_atom": 78}]}, {"point": "the products' complex", "molecules": "SiH₂O₂F₃⁻ + CH₅N + 2 H₂O", "free_energy_at_25_C_kJ_per_mol": {"ωB97M-V": -109.3, "PBE0-D3(BJ)": -102.0, "r²SCAN-D4": -110.8, "LC-ωPBE-D3(BJ)": -104.8, "CCSD(T)": -106.8, "ωB97M-V in C-PCM": -113.8}, "energy_without_thermal_terms_by_ωB97M-V_kJ_per_mol": -189.8, "centre": "Si3", "centre's_charge": 1.99, "centre's_neighbours": [{"atoms": "Si3–N2", "group": "NH₂(C), which leaves", "length_ang": 3.814, "bond_order": 0, "charge": -0.65, "hydrogen_bonds_accepted": 1}, {"atoms": "Si3–F4", "group": "F", "length_ang": 1.722, "bond_order": 0.49, "charge": -0.66, "hydrogen_bonds_accepted": 0}, {"atoms": "Si3–F5", "group": "F", "length_ang": 1.65, "bond_order": 0.58, "charge": -0.61, "hydrogen_bonds_accepted": 0}, {"atoms": "Si3–F6", "group": "F", "length_ang": 1.702, "bond_order": 0.49, "charge": -0.66, "hydrogen_bonds_accepted": 0}, {"atoms": "Si3–O7", "group": "OH", "length_ang": 1.685, "bond_order": 0.67, "charge": -0.9, "hydrogen_bonds_accepted": 1}, {"atoms": "Si3–O8", "group": "OH", "length_ang": 1.655, "bond_order": 0.72, "charge": -0.93, "hydrogen_bonds_accepted": 1}], "imaginary_modes_counted_as_real_per_cm": ["44i"]}], "barrier": {"at_25_C_kJ_per_mol": {"ωB97M-V": 40.5, "PBE0-D3(BJ)": 41.4, "r²SCAN-D4": 33.4, "LC-ωPBE-D3(BJ)": 45.7, "CCSD(T)": 44.0, "ωB97M-V in C-PCM": 42.8}, "range_over_the_methods_kJ_per_mol": 12.3, "that_range_as_percent_of_ωB97M-V's_barrier": 30, "by_ωB97M-V_it_runs": "from intermediate 2 to saddle 3", "its_parts_by_ωB97M-V_kJ_per_mol": {"energy_in_a_vacuum": 100.5, "the_continuum": -42.5, "zero_point_energy": -15.6, "thermal_enthalpy": -0.8, "minus_T_times_entropy": -1.1}, "the_same_rise_by_the_structures'_B3LYP-D4_kJ_per_mol": 30.8}, "rates": [{"celsius": 25, "barrier_by_ωB97M-V_kJ_per_mol": 40.5, "log10_of_the_rate_per_second_with_1_mol_per_L_of_etchant": {"ωB97M-V": 5.7, "PBE0-D3(BJ)": 5.5, "r²SCAN-D4": 6.9, "LC-ωPBE-D3(BJ)": 4.8, "CCSD(T)": 5.1, "ωB97M-V in C-PCM": 5.3}}, {"celsius": 80, "barrier_by_ωB97M-V_kJ_per_mol": 47.5, "log10_of_the_rate_per_second_with_1_mol_per_L_of_etchant": {"ωB97M-V": 5.8, "PBE0-D3(BJ)": 5.3, "r²SCAN-D4": 6.4, "LC-ωPBE-D3(BJ)": 4.6, "CCSD(T)": 5.2, "ωB97M-V in C-PCM": 6.3}}], "another_path": {"mechanism": "associative: the centre takes a new group, and the bond breaks afterwards", "points": ["the reactants' complex", {"point": "saddle 5", "what": "Between the two ends of its descents, Si3–O9 forms and H19 moves from O9 to O8.", "unstable_mode_per_cm": "62i", "that_mode_mostly_changes": ["Si3–O9"], "free_energy_at_25_C_kJ_per_mol": {"ωB97M-V": 39.8, "PBE0-D3(BJ)": 41.3, "r²SCAN-D4": 35.4, "LC-ωPBE-D3(BJ)": 46.9, "CCSD(T)": 42.8, "ωB97M-V in C-PCM": 36.3}, "energy_without_thermal_terms_by_ωB97M-V_kJ_per_mol": -22.7, "centre": "Si3", "centre's_charge": 2.04, "centre's_neighbours": [{"atoms": "Si3–N2", "group": "NH(C), which leaves", "length_ang": 1.666, "bond_order": 0.87, "charge": -0.91, "hydrogen_bonds_accepted": 1}, {"atoms": "Si3–F4", "group": "F", "length_ang": 1.6, "bond_order": 0.64, "charge": -0.57, "hydrogen_bonds_accepted": 0, "angle_from_the_leaving_atom": 121}, {"atoms": "Si3–F5", "group": "F", "length_ang": 1.595, "bond_order": 0.65, "charge": -0.57, "hydrogen_bonds_accepted": 0, "angle_from_the_leaving_atom": 115}, {"atoms": "Si3–F6", "group": "F", "length_ang": 1.608, "bond_order": 0.63, "charge": -0.59, "hydrogen_bonds_accepted": 0, "angle_from_the_leaving_atom": 107}, {"atoms": "Si3–O9", "group": "OH₂", "length_ang": 2.897, "bond_order": 0.08, "charge": -0.85, "hydrogen_bonds_accepted": 0, "angle_from_the_leaving_atom": 79}], "other_changing_bonds": [{"atoms": "O8–H19", "length_ang": 1.567, "bond_order": 0.19}]}, "intermediate 2", "saddle 3", "intermediate 3", "saddle 4", "the products' complex"], "barrier_at_25_C_kJ_per_mol": {"ωB97M-V": 40.5, "PBE0-D3(BJ)": 41.3, "r²SCAN-D4": 35.4, "LC-ωPBE-D3(BJ)": 46.9, "CCSD(T)": 44.0, "ωB97M-V in C-PCM": 42.8}}, "a_third_path": {"mechanism": "associative: the centre takes a new group, and the bond breaks afterwards", "points": ["the reactants' complex", "saddle 5", "intermediate 2", {"point": "saddle 6", "what": "Between the two ends of its descents, H14 moves from O9 to O7 and H18 moves from O7 to N2.", "unstable_mode_per_cm": "877i", "that_mode_mostly_changes": ["O9–H14", "O7–H14"], "free_energy_at_25_C_kJ_per_mol": {"ωB97M-V": -26.6, "PBE0-D3(BJ)": -28.6, "r²SCAN-D4": -40.2, "LC-ωPBE-D3(BJ)": -27.9, "CCSD(T)": -19.5, "ωB97M-V in C-PCM": -28.4}, "energy_without_thermal_terms_by_ωB97M-V_kJ_per_mol": -97.3, "centre": "Si3", "centre's_charge": 1.99, "centre's_neighbours": [{"atoms": "Si3–N2", "group": "NH₂(C), which leaves", "length_ang": 1.854, "bond_order": 0.53, "charge": -0.68, "hydrogen_bonds_accepted": 0}, {"atoms": "Si3–F4", "group": "F", "length_ang": 1.684, "bond_order": 0.52, "charge": -0.65, "hydrogen_bonds_accepted": 0, "angle_from_the_leaving_atom": 91}, {"atoms": "Si3–F5", "group": "F", "length_ang": 1.642, "bond_order": 0.6, "charge": -0.6, "hydrogen_bonds_accepted": 0, "angle_from_the_leaving_atom": 117}, {"atoms": "Si3–F6", "group": "F", "length_ang": 1.704, "bond_order": 0.5, "charge": -0.65, "hydrogen_bonds_accepted": 0, "angle_from_the_leaving_atom": 86}, {"atoms": "Si3–O10", "group": "OH", "length_ang": 1.643, "bond_order": 0.78, "charge": -0.94, "hydrogen_bonds_accepted": 0, "angle_from_the_leaving_atom": 120}], "other_changing_bonds": [{"atoms": "N2–H18", "length_ang": 1.085, "bond_order": 0.68}, {"atoms": "O7–H14", "length_ang": 1.199, "bond_order": 0.45}, {"atoms": "O7–H18", "length_ang": 1.595, "bond_order": 0.17}, {"atoms": "O9–H14", "length_ang": 1.23, "bond_order": 0.42}]}, {"point": "intermediate 4", "what": "an adduct", "molecules": "SiCH₆NOF₃ + OH⁻ + 2 H₂O", "free_energy_at_25_C_kJ_per_mol": {"ωB97M-V": -54.1, "PBE0-D3(BJ)": -52.5, "r²SCAN-D4": -62.2, "LC-ωPBE-D3(BJ)": -52.7, "CCSD(T)": -50.4, "ωB97M-V in C-PCM": -59.6}, "energy_without_thermal_terms_by_ωB97M-V_kJ_per_mol": -131.4, "centre": "Si3", "centre's_charge": 1.99, "centre's_neighbours": [{"atoms": "Si3–N2", "group": "NH₂(C), which leaves", "length_ang": 1.953, "bond_order": 0.44, "charge": -0.64, "hydrogen_bonds_accepted": 0}, {"atoms": "Si3–F4", "group": "F", "length_ang": 1.644, "bond_order": 0.57, "charge": -0.61, "hydrogen_bonds_accepted": 0, "angle_from_the_leaving_atom": 87}, {"atoms": "Si3–F5", "group": "F", "length_ang": 1.685, "bond_order": 0.54, "charge": -0.64, "hydrogen_bonds_accepted": 0, "angle_from_the_leaving_atom": 173}, {"atoms": "Si3–F6", "group": "F", "length_ang": 1.644, "bond_order": 0.57, "charge": -0.61, "hydrogen_bonds_accepted": 0, "angle_from_the_leaving_atom": 86}, {"atoms": "Si3–O10", "group": "OH", "length_ang": 1.623, "bond_order": 0.81, "charge": -0.98, "hydrogen_bonds_accepted": 0, "angle_from_the_leaving_atom": 93}]}, {"point": "saddle 7", "what": "Between the two ends of its descents, H16 moves from O10 to O8.", "unstable_mode_per_cm": "724i", "that_mode_mostly_changes": ["O8–H16", "O10–H16"], "free_energy_at_25_C_kJ_per_mol": {"ωB97M-V": -57.3, "PBE0-D3(BJ)": -55.8, "r²SCAN-D4": -66.2, "LC-ωPBE-D3(BJ)": -56.1, "CCSD(T)": -52.0, "ωB97M-V in C-PCM": -61.1}, "energy_without_thermal_terms_by_ωB97M-V_kJ_per_mol": -127.2, "note": "By ωB97M-V, with the thermal terms, it lies under a neighbouring minimum, and so is no barrier from that side.", "centre": "Si3", "centre's_charge": 1.97, "centre's_neighbours": [{"atoms": "Si3–N2", "group": "NH₂(C), which leaves", "length_ang": 1.976, "bond_order": 0.42, "charge": -0.63, "hydrogen_bonds_accepted": 0}, {"atoms": "Si3–F4", "group": "F", "length_ang": 1.65, "bond_order": 0.56, "charge": -0.61, "hydrogen_bonds_accepted": 0, "angle_from_the_leaving_atom": 86}, {"atoms": "Si3–F5", "group": "F", "length_ang": 1.696, "bond_order": 0.53, "charge": -0.65, "hydrogen_bonds_accepted": 0, "angle_from_the_leaving_atom": 170}, {"atoms": "Si3–F6", "group": "F", "length_ang": 1.65, "bond_order": 0.56, "charge": -0.61, "hydrogen_bonds_accepted": 0, "angle_from_the_leaving_atom": 86}, {"atoms": "Si3–O10", "group": "OH", "length_ang": 1.603, "bond_order": 0.89, "charge": -1.05, "hydrogen_bonds_accepted": 0, "angle_from_the_leaving_atom": 93}], "other_changing_bonds": [{"atoms": "O8–H16", "length_ang": 1.237, "bond_order": 0.41}, {"atoms": "O10–H16", "length_ang": 1.183, "bond_order": 0.45}]}, "intermediate 3", "saddle 4", "the products' complex"], "barrier_at_25_C_kJ_per_mol": {"ωB97M-V": 41.4, "PBE0-D3(BJ)": 41.3, "r²SCAN-D4": 35.4, "LC-ωPBE-D3(BJ)": 46.9, "CCSD(T)": 44.3, "ωB97M-V in C-PCM": 42.3}}, "net_reaction": {"about": "That bond's reaction with the neutral reagent, between separate molecules in the continuum with no explicit water, each at 1 mol/L but for water, which is pure. Against eight measured equilibria, ωB97M-V's net reactions are 28 kJ/mol (109%) too favourable for the four in which HF replaces a borate's OH, and 6 (47%) off on average for the rest.", "smiles": "CN[Si](F)(F)F + O >> CN + O[Si](F)(F)F", "free_energy_at_25_C_kJ_per_mol": {"ωB97M-V": -38.4, "PBE0-D3(BJ)": -36.4, "r²SCAN-D4": -42.1, "LC-ωPBE-D3(BJ)": -33.9, "CCSD(T)": -40.1, "ωB97M-V in C-PCM": -38.9}, "energy_without_thermal_terms_by_ωB97M-V_kJ_per_mol": -28.3}, "other_saddles_or_held_points": {"about": "These are the structures' own B3LYP-D4 energies, with no thermal terms, above the reactants' complex. None is on the paths above.", "list": [{"between": ["the products' complex", "an adduct"], "is_a_saddle": true, "energy_kJ_per_mol": -104.0, "changing_bonds_ang": ["N–Si 3.02"]}, {"between": ["intermediate 4", "an adduct"], "is_a_saddle": true, "energy_kJ_per_mol": -68.1, "changing_bonds_ang": ["Si–O 2.83"]}, {"between": ["an adduct", "an adduct"], "is_a_saddle": true, "energy_kJ_per_mol": -60.4, "changing_bonds_ang": ["N–H 1.41", "O–H 1.64", "O–H 1.13"]}, {"between": ["intermediate 2", "an adduct"], "is_a_saddle": true, "energy_kJ_per_mol": -59.4, "changing_bonds_ang": ["N–H 1.07", "Si–O 3.04"]}, {"between": ["intermediate 2", "an adduct"], "is_a_saddle": true, "energy_kJ_per_mol": -58.4, "changing_bonds_ang": ["Si–O 2.41"]}]}, "starts_in_the_search": 8202, "series": ["SiF₃ bound to N, in which what changes is the group that leaves", "SiF₃–NHCH₃ with each etchant"], "structures_ang": {"the separate cluster": ["C -0.523 1.224 -0.554", "N -0.213 -0.210 -0.536", "Si 0.523 -1.045 0.690", "F 2.079 -0.759 0.933", "F -0.122 -0.730 2.115", "F 0.427 -2.613 0.435", "H -1.557 1.390 -0.894", "H 0.160 1.780 -1.216", "H -0.431 1.644 0.458", "H -0.342 -0.680 -1.432"], "the reactants' complex": ["C 2.320 -0.628 -0.103", "N 0.964 -0.178 -0.450", "Si 0.413 0.057 -1.997", "F 1.397 0.992 -2.841", "F -1.013 0.767 -1.990", "F 0.237 -1.221 -2.945", "O -1.559 1.507 2.163", "O 0.670 2.497 0.857", "O -1.048 -0.864 1.339", "O -2.195 -2.032 -0.692", "H 2.576 -0.280 0.909", "H 2.413 -1.727 -0.126", "H 3.060 -0.207 -0.799", "H 0.240 -0.475 0.255", "H -2.405 1.760 1.765", "H -1.772 -1.583 0.117", "H 0.887 1.681 0.361", "H -1.390 0.536 1.855", "H -0.875 -1.485 2.061", "H -0.152 2.240 1.342", "H -2.767 -1.356 -1.081"], "saddle 1": ["C 2.372 -0.505 0.256", "N 1.133 -0.087 -0.408", "Si 0.779 -0.310 -2.008", "F 2.158 -0.325 -2.835", "F -0.081 0.853 -2.685", "F 0.110 -1.683 -2.497", "O -0.521 0.776 1.806", "O -1.808 2.213 0.131", "O -1.329 -1.632 1.512", "O -2.008 -0.399 -0.935", "H 2.748 0.303 0.903", "H 2.219 -1.401 0.880", "H 3.154 -0.735 -0.481", "H 0.425 0.240 0.273", "H 0.011 1.104 2.543", "H -1.846 -0.909 -0.111", "H -1.167 2.708 -0.400", "H -0.992 -0.691 1.745", "H -2.084 -1.790 2.097", "H -1.252 1.732 0.849", "H -2.020 0.537 -0.637"], "intermediate 1": ["C 2.740 -0.157 -0.190", "N 1.299 -0.180 -0.418", "Si 0.402 -0.712 -1.758", "F 1.737 -1.157 -2.676", "F -0.108 0.297 -2.949", "F -0.218 -2.228 -1.892", "O -1.662 0.951 2.405", "O -1.520 2.054 0.130", "O -1.643 -1.357 1.390", "O -1.188 -0.287 -0.895", "H 3.047 -0.878 0.589", "H 3.277 -0.410 -1.112", "H 3.075 0.844 0.131", "H 0.776 0.148 0.390", "H -0.865 1.090 2.937", "H -1.395 -0.816 -0.041", "H -0.723 2.602 0.081", "H -1.659 -0.420 1.877", "H -2.529 -1.733 1.498", "H -1.541 1.664 1.106", "H -1.300 0.688 -0.604"], "saddle 2": ["C -0.004 0.748 3.471", "N -0.091 0.673 2.015", "Si 1.158 0.453 0.884", "F 2.370 0.395 2.053", "F 1.602 -1.029 0.321", "F 1.964 1.640 0.082", "O -0.086 0.559 -0.470", "O -0.882 -1.395 -3.310", "O -1.846 -1.315 -0.920", "O 0.581 0.521 -2.885", "H -1.000 0.579 3.909", "H 0.670 -0.022 3.872", "H 0.358 1.728 3.832", "H -1.011 0.910 1.657", "H -0.785 -0.173 -0.508", "H -0.076 -0.361 -3.141", "H -1.527 -1.174 -3.997", "H -1.521 -1.410 -1.891", "H -1.650 -2.162 -0.493", "H 0.276 0.599 -1.459", "H 1.496 0.235 -3.022"], "intermediate 2": ["C -1.413 -0.115 -1.996", "N -0.250 -0.533 -1.207", "Si 1.175 0.405 -0.902", "F 0.417 1.861 -1.321", "F 2.013 -1.059 -0.450", "F 2.304 0.642 -2.080", "O -1.404 -0.759 1.407", "O 1.558 1.076 0.597", "O -0.554 1.824 2.193", "O 0.963 -2.232 1.905", "H -2.195 -0.887 -1.937", "H -1.179 0.049 -3.064", "H -1.835 0.818 -1.599", "H -0.066 -1.529 -1.311", "H -1.042 -0.689 0.486", "H 0.100 -1.762 1.862", "H 2.062 0.481 1.172", "H -1.056 2.534 1.765", "H -1.237 0.134 1.779", "H 0.221 1.667 1.602", "H 1.420 -1.925 1.099"], "saddle 3": ["C -0.232 2.647 -0.201", "N 0.149 1.280 0.250", "Si 1.145 0.229 -0.906", "F 2.066 0.871 -2.104", "F 2.471 0.408 0.134", "F -0.179 0.283 -1.966", "O -2.055 -0.254 0.601", "O 1.035 -1.383 -0.621", "O 1.592 -2.219 1.956", "O -1.365 -2.301 -0.518", "H -0.811 2.572 -1.128", "H 0.669 3.249 -0.379", "H -0.843 3.127 0.575", "H 0.642 1.358 1.146", "H -0.747 0.718 0.452", "H -1.859 -2.359 -1.348", "H 0.100 -1.789 -0.721", "H 0.809 -2.741 2.186", "H 1.421 -1.916 1.032", "H -2.262 -0.466 1.522", "H -1.744 -1.314 0.038"], "intermediate 3": ["C 2.015 -0.419 2.070", "N 0.806 -0.308 1.223", "Si 0.920 0.603 -0.569", "F 1.294 1.407 -2.013", "F 2.062 -0.534 -0.911", "F 1.444 1.907 0.290", "O -0.631 0.337 -0.827", "O -2.418 0.984 1.033", "O -1.537 -2.164 -0.667", "O -1.886 1.106 -3.008", "H 2.390 0.587 2.299", "H 2.789 -0.974 1.526", "H 1.787 -0.943 3.010", "H 0.429 -1.245 1.050", "H -1.749 0.734 0.332", "H -2.786 0.139 1.330", "H 0.069 0.173 1.748", "H -1.184 -1.232 -0.750", "H -1.185 -2.630 -1.439", "H -1.360 0.836 -2.192", "H -1.271 1.636 -3.534"], "saddle 4": ["C -0.337 0.605 2.359", "N 0.695 0.233 1.393", "Si -0.094 -2.359 -0.248", "F -1.070 -2.273 1.027", "F -0.479 -3.828 -0.820", "F 1.376 -2.648 0.338", "O -0.230 -1.252 -1.331", "O 1.823 0.345 -1.914", "O 0.199 2.565 -1.323", "O -1.955 0.769 -1.080", "H -0.297 -0.073 3.227", "H -1.333 0.487 1.904", "H -0.264 1.643 2.739", "H -1.342 -0.018 -1.142", "H 0.664 0.852 0.583", "H 2.008 0.236 -2.858", "H 0.857 1.874 -1.559", "H 1.623 0.344 1.804", "H -0.626 2.043 -1.207", "H 1.078 -0.292 -1.719", "H -2.295 0.748 -0.173"], "the products' complex": ["C 1.506 0.062 -1.975", "N 1.898 -1.001 -1.040", "Si -1.121 -1.199 1.281", "F -0.920 -2.229 -0.084", "F -1.322 -2.547 2.212", "F -1.410 -0.241 2.658", "O -2.473 -0.497 0.562", "O 0.400 -0.564 1.131", "O 0.538 2.151 1.129", "O -2.195 2.313 0.422", "H 2.037 0.020 -2.942", "H 0.425 -0.005 -2.171", "H 1.701 1.043 -1.516", "H 2.900 -0.951 -0.843", "H 1.735 -1.920 -1.456", "H 1.097 2.367 0.368", "H 0.957 -0.826 0.315", "H -2.655 -0.846 -0.322", "H 0.527 1.158 1.158", "H -1.240 2.363 0.651", "H -2.383 1.351 0.462"], "saddle 5": ["C -2.100 0.396 0.752", "N -0.948 0.347 -0.161", "Si -1.024 0.733 -1.780", "F -1.049 2.261 -2.255", "F 0.049 -0.015 -2.693", "F -2.439 0.207 -2.334", "O -0.226 -2.551 -0.045", "O 1.573 0.542 1.146", "O 1.579 1.808 -1.100", "O 2.129 -1.954 1.296", "H -2.238 1.398 1.195", "H -1.952 -0.325 1.571", "H -3.026 0.123 0.227", "H -0.046 0.484 0.340", "H -0.553 -1.635 -0.161", "H 1.759 1.083 1.926", "H 1.937 -0.940 1.299", "H 2.196 1.351 -1.689", "H 1.671 1.337 -0.200", "H 0.623 -2.423 0.442", "H 2.085 -2.227 2.224"], "saddle 6": ["C 2.255 -0.604 1.591", "N 0.881 -0.162 1.243", "Si 0.525 1.502 0.508", "F 2.171 1.771 0.274", "F 0.479 2.772 1.548", "F -1.104 1.174 0.881", "O -0.097 -1.974 -0.472", "O -2.177 1.039 -2.160", "O -2.349 -1.345 -1.126", "O 0.236 1.654 -1.103", "H 2.708 0.087 2.312", "H 2.202 -1.610 2.030", "H 2.868 -0.635 0.684", "H -1.206 -1.682 -0.823", "H -2.914 1.556 -1.803", "H 0.280 -0.265 2.069", "H -2.299 0.102 -1.780", "H 0.470 -0.884 0.545", "H -2.698 -2.015 -1.730", "H -0.687 1.477 -1.422", "H 0.454 -1.958 -1.268"], "intermediate 4": ["C -2.175 -0.800 0.246", "N -0.829 -0.230 0.006", "Si -0.611 1.084 -1.422", "F -1.175 -0.078 -2.440", "F -0.633 2.198 -2.686", "F -1.722 1.989 -0.615", "O 1.388 -2.268 -0.189", "O 2.269 0.032 0.647", "O 0.584 0.846 2.454", "O 0.979 1.257 -1.149", "H -2.520 -1.322 -0.655", "H -2.139 -1.511 1.084", "H -2.879 0.005 0.487", "H -0.493 0.197 0.886", "H 1.667 -2.382 -1.109", "H 1.515 0.752 -0.410", "H 3.207 0.264 0.655", "H 0.565 1.813 2.431", "H 1.330 0.580 1.820", "H 1.844 -1.418 0.123", "H -0.171 -1.008 -0.165"], "saddle 7": ["C -2.203 -0.793 0.234", "N -0.851 -0.235 0.005", "Si -0.592 1.096 -1.433", "F -1.169 -0.072 -2.446", "F -0.650 2.209 -2.711", "F -1.716 1.995 -0.626", "O 1.421 -2.305 -0.147", "O 2.268 0.107 0.561", "O 0.607 0.814 2.504", "O 0.977 1.246 -1.139", "H -2.550 -1.302 -0.674", "H -2.186 -1.512 1.066", "H -2.900 0.020 0.476", "H -0.517 0.186 0.884", "H 1.693 -2.463 -1.063", "H 1.618 0.694 -0.312", "H 3.192 0.390 0.506", "H 0.568 1.781 2.527", "H 1.330 0.600 1.845", "H 1.861 -1.443 0.109", "H -0.199 -1.015 -0.165"]}, "run_times": ["search by a learned potential (OrbMol-v2) plus a model of solvation, 2 runs (11 to 21 atoms): 298 to 1,022 s each on 16 vCPUs (AMD EPYC).", "convergence of saddles, with the descents to their ends, by B3LYP-D4 in C-PCM water, in PySCF, 12 runs (21 atoms): 272 to 819 s each on 8 vCPUs (AMD EPYC, Intel Xeon).", "relaxation of the lowest candidates by B3LYP-D4 in C-PCM water, in PySCF, 7 runs (21 atoms): 80 to 660 s each on 8 vCPUs (AMD EPYC, Intel Xeon).", "vibrations by B3LYP-D4 in C-PCM water, in PySCF, 13 runs (21 atoms): 294 to 603 s each on 16 vCPUs (AMD EPYC).", "def2-TZVPD single points in PySCF, in four functionals in SMD water, and in ωB97M-V also in C-PCM and a vacuum, 22 runs (3 to 21 atoms): 18 to 663 s each on 4 vCPUs (AMD EPYC, Intel Xeon).", "search by a learned potential (OrbMol-v2) plus a model of solvation, 4 runs (3 to 10 atoms): 10 to 240 s each on 4 vCPUs (AMD EPYC).", "relaxation of the lowest candidates by B3LYP-D4 in C-PCM water, in PySCF, 5 runs (3 to 11 atoms): 12 to 108 s each on 4 vCPUs (AMD EPYC).", "vibrations by B3LYP-D4 in C-PCM water, in PySCF, 5 runs (3 to 11 atoms): 7 to 120 s each on 4 vCPUs (AMD EPYC)."]}